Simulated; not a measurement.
{"series": "Ions by the loss of Cl from CFClₙ, in the gas", "what_changes": "the number of Cl ligands, n", "about": "These values are gathered from the members' own records, and the series may have further members that aren't given here. A pair of members is compared in the methods that have both. The methods disagree on it if two put it in opposite orders, each by more than any stated margin, and it's otherwise too close to tell if one is within that margin. Signs are counted likewise. A percentage is null where the mean size is within the margin. Agreement between methods doesn't show that they're right.", "quantities": [{"quantity": "the threshold at 0 K of dissociative attachment, with the electron on what is lost, in eV", "methods_and_checks": ["A threshold is the least energy that an electron has to bring for the parts at rest, with no barrier or resonance calculated, and a negative one means that the step gives out energy. Single points in PySCF, in a triple-zeta basis with diffuse functions (quadruple zeta for CCSD(T)), on ωB97X-D3(BJ) structures, with a shared spin–orbit shift and, unless the value is vertical, zero-point energy. A member may never have been made. Each ion has the lowest form that any start reached. Other isomers weren't searched for, and may lie lower. Thresholds of attachment aren't checked against measurements."], "members": [{"member": "e⁻ + CFCl → CF + Cl⁻", "ωB97M-V": -0.12, "PBE0-D3(BJ)": -0.06, "r²SCAN-D4": -0.08, "B2GP-PLYP-D3(BJ)": -0.23, "CCSD(T)": -0.15}, {"member": "e⁻ + CFCl2 → CFCl + Cl⁻", "ωB97M-V": -1.1, "PBE0-D3(BJ)": -0.71, "r²SCAN-D4": -0.75, "B2GP-PLYP-D3(BJ)": -0.95, "CCSD(T)": -1.1}, {"member": "e⁻ + CFCl3 → CFCl2 + Cl⁻", "ωB97M-V": -0.35, "PBE0-D3(BJ)": -0.43, "r²SCAN-D4": -0.54, "B2GP-PLYP-D3(BJ)": -0.43, "CCSD(T)": -0.33}], "agreement": {"margin": 0.05, "all methods": {"on_each_member's_sign": {"agree": 3, "disagree": 0}, "on_each_pair's_order": {"agree": 3, "disagree": 0}}, "PBE0-D3(BJ) against ωB97M-V": {"on_each_member's_sign": {"agree": 3, "disagree": 0}, "on_each_pair's_order": {"agree": 3, "disagree": 0}, "mean_difference": 0.123, "mean_absolute_difference_as_percent_of_the_mean_size": 33.8, "mean_absolute_difference_in_changes_between_members_as_percent_of_their_mean_size": 48.0}, "r²SCAN-D4 against ωB97M-V": {"on_each_member's_sign": {"agree": 3, "disagree": 0}, "on_each_pair's_order": {"agree": 3, "disagree": 0}, "mean_difference": 0.0667, "mean_absolute_difference_as_percent_of_the_mean_size": 36.9, "mean_absolute_difference_in_changes_between_members_as_percent_of_their_mean_size": 55.1}, "B2GP-PLYP-D3(BJ) against ωB97M-V": {"on_each_member's_sign": {"agree": 3, "disagree": 0}, "on_each_pair's_order": {"agree": 3, "disagree": 0}, "mean_difference": -0.0133, "mean_absolute_difference_as_percent_of_the_mean_size": 21.7, "mean_absolute_difference_in_changes_between_members_as_percent_of_their_mean_size": 26.5}, "CCSD(T) against ωB97M-V": {"on_each_member's_sign": {"agree": 3, "disagree": 0}, "on_each_pair's_order": {"agree": 3, "disagree": 0}, "mean_difference": -0.00333, "mean_absolute_difference_as_percent_of_the_mean_size": 3.2, "mean_absolute_difference_in_changes_between_members_as_percent_of_their_mean_size": 5.1}}}, {"quantity": "the threshold at 0 K of dissociative ionisation, in eV", "methods_and_checks": ["A threshold is the least energy that an electron has to bring for the parts at rest, with no barrier or resonance calculated, and a negative one means that the step gives out energy. Single points in PySCF, in a triple-zeta basis with diffuse functions (quadruple zeta for CCSD(T)), on ωB97X-D3(BJ) structures, with a shared spin–orbit shift and, unless the value is vertical, zero-point energy. A member may never have been made. Each ion has the lowest form that any start reached. Other isomers weren't searched for, and may lie lower. The check that follows covers only the members that are marked as within it. On 16 measured thresholds of dissociative ionisation (of halomethanes, three hydrides and three carbonyls), ωB97M-V is off by a mean of 0.25 eV (2.1%), which passes the limit of 3% that was set beforehand, as do its trends."], "members": [{"member": "e⁻ + CFCl → CF⁺ + Cl + 2 e⁻", "note": "It's within the check.", "ωB97M-V": 12.57, "PBE0-D3(BJ)": 12.85, "r²SCAN-D4": 12.94, "B2GP-PLYP-D3(BJ)": 12.51, "CCSD(T)": 12.44}, {"member": "e⁻ + CFCl2 → CFCl⁺ + Cl + 2 e⁻", "ωB97M-V": 12.6, "PBE0-D3(BJ)": 12.71, "r²SCAN-D4": 12.65, "B2GP-PLYP-D3(BJ)": 12.53, "CCSD(T)": 12.59}, {"member": "e⁻ + CFCl3 → CFCl2⁺ + Cl + 2 e⁻", "note": "It's within the check.", "ωB97M-V": 11.33, "PBE0-D3(BJ)": 11.32, "r²SCAN-D4": 11.25, "B2GP-PLYP-D3(BJ)": 11.26, "CCSD(T)": 11.39}], "agreement": {"margin": 0.05, "all methods": {"on_each_member's_sign": {"agree": 3, "disagree": 0}, "on_each_pair's_order": {"agree": 2, "disagree": 1}}, "PBE0-D3(BJ) against ωB97M-V": {"on_each_member's_sign": {"agree": 3, "disagree": 0}, "on_each_pair's_order": {"agree": 2, "disagree": 0, "too_close_to_tell": 1}, "mean_difference": 0.127, "mean_absolute_difference_as_percent_of_the_mean_size": 1.1, "mean_absolute_difference_in_changes_between_members_as_percent_of_their_mean_size": 22.8}, "r²SCAN-D4 against ωB97M-V": {"on_each_member's_sign": {"agree": 3, "disagree": 0}, "on_each_pair's_order": {"agree": 2, "disagree": 0, "too_close_to_tell": 1}, "mean_difference": 0.113, "mean_absolute_difference_as_percent_of_the_mean_size": 1.4, "mean_absolute_difference_in_changes_between_members_as_percent_of_their_mean_size": 35.4}, "B2GP-PLYP-D3(BJ) against ωB97M-V": {"on_each_member's_sign": {"agree": 3, "disagree": 0}, "on_each_pair's_order": {"agree": 2, "disagree": 0, "too_close_to_tell": 1}, "mean_difference": -0.0667, "mean_absolute_difference_as_percent_of_the_mean_size": 0.5, "mean_absolute_difference_in_changes_between_members_as_percent_of_their_mean_size": 0.8}, "CCSD(T) against ωB97M-V": {"on_each_member's_sign": {"agree": 3, "disagree": 0}, "on_each_pair's_order": {"agree": 2, "disagree": 0, "too_close_to_tell": 1}, "mean_difference": -0.0267, "mean_absolute_difference_as_percent_of_the_mean_size": 0.5, "mean_absolute_difference_in_changes_between_members_as_percent_of_their_mean_size": 15.0}}}, {"quantity": "the threshold at 0 K of dissociative attachment, with the electron on what remains, in eV", "methods_and_checks": ["A threshold is the least energy that an electron has to bring for the parts at rest, with no barrier or resonance calculated, and a negative one means that the step gives out energy. Single points in PySCF, in a triple-zeta basis with diffuse functions (quadruple zeta for CCSD(T)), on ωB97X-D3(BJ) structures, with a shared spin–orbit shift and, unless the value is vertical, zero-point energy. A member may never have been made. Each ion has the lowest form that any start reached. Other isomers weren't searched for, and may lie lower. Thresholds of attachment aren't checked against measurements."], "members": [{"member": "e⁻ + CFCl → CF⁻ + Cl", "ωB97M-V": 3.01, "PBE0-D3(BJ)": 2.88, "r²SCAN-D4": 2.8, "B2GP-PLYP-D3(BJ)": 2.83, "CCSD(T)": 2.95}, {"member": "e⁻ + CFCl2 → CFCl⁻ + Cl", "ωB97M-V": 1.49, "PBE0-D3(BJ)": 1.66, "r²SCAN-D4": 1.57, "B2GP-PLYP-D3(BJ)": 1.46, "CCSD(T)": 1.43}, {"member": "e⁻ + CFCl3 → CFCl2⁻ + Cl", "ωB97M-V": 1.17, "PBE0-D3(BJ)": 1.25, "r²SCAN-D4": 1.1, "B2GP-PLYP-D3(BJ)": 1.12, "CCSD(T)": 1.1}], "agreement": {"margin": 0.05, "all methods": {"on_each_member's_sign": {"agree": 3, "disagree": 0}, "on_each_pair's_order": {"agree": 3, "disagree": 0}}, "PBE0-D3(BJ) against ωB97M-V": {"on_each_member's_sign": {"agree": 3, "disagree": 0}, "on_each_pair's_order": {"agree": 3, "disagree": 0}, "mean_difference": 0.04, "mean_absolute_difference_as_percent_of_the_mean_size": 6.7, "mean_absolute_difference_in_changes_between_members_as_percent_of_their_mean_size": 16.3}, "r²SCAN-D4 against ωB97M-V": {"on_each_member's_sign": {"agree": 3, "disagree": 0}, "on_each_pair's_order": {"agree": 3, "disagree": 0}, "mean_difference": -0.0667, "mean_absolute_difference_as_percent_of_the_mean_size": 6.3, "mean_absolute_difference_in_changes_between_members_as_percent_of_their_mean_size": 15.8}, "B2GP-PLYP-D3(BJ) against ωB97M-V": {"on_each_member's_sign": {"agree": 3, "disagree": 0}, "on_each_pair's_order": {"agree": 3, "disagree": 0}, "mean_difference": -0.0867, "mean_absolute_difference_as_percent_of_the_mean_size": 4.6, "mean_absolute_difference_in_changes_between_members_as_percent_of_their_mean_size": 8.2}, "CCSD(T) against ωB97M-V": {"on_each_member's_sign": {"agree": 3, "disagree": 0}, "on_each_pair's_order": {"agree": 3, "disagree": 0}, "mean_difference": -0.0633, "mean_absolute_difference_as_percent_of_the_mean_size": 3.4, "mean_absolute_difference_in_changes_between_members_as_percent_of_their_mean_size": 0.5}}}]}